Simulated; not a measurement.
{"reaction": "LaCp3(AsH3) → LaCp3 + AsH3", "what": "Loss of AsH3 from (arsine)tris(cyclopentadienyl)lanthanum as a neutral molecule, in the gas", "ligands": {"Cp": "cyclopentadienyl", "AsH3": "arsine"}, "about": "Each species is calculated as one uncharged molecule in vacuum, in its lowest form found, whatever its form in a real solid, liquid or vapour. Molecules are chosen to fill series, and some have never been made.", "series": ["Loss of L from LaCp3L as a neutral molecule, in the gas"], "method": {"program": "The DFT code, in Gaussian basis sets, with all electrons and scalar relativity (X2C).", "structures": "Shapes, conformers and spins were searched with the learned potential OrbMol-v2. The lowest few of each spin were then relaxed in PBE0-D3(BJ), which also gave the harmonic vibrations. That used x2c-TZVPPall on C and H, and the energies' basis on other atoms.", "energies": "Single points on those structures, each with a search for lower electronic states, in x2c-TZVPPall (quadruple zeta from K on) with added diffuse functions, and with no counterpoise correction. Open shells are unrestricted, and so is a singlet where that lowers it. Each species has the spin that is lowest in ωB97M-V, which is the main method. ωB97M(2) is a double hybrid.", "CCSD(T)": "On restricted Hartree–Fock orbitals, in x2c-TZVPPall, plus MP2's change on going to x2c-QZVPPall with added diffuse functions. Hf to Hg instead have cc-pwCVTZ-PP and cc-pwCVQZ-PP, with core potentials. The valence is correlated, with any shells just under it, and the rest is frozen. It isn't extrapolated to a complete basis.", "thermal_terms": "An ideal gas at 1 bar, of rigid rotors with PBE0-D3(BJ)'s unscaled harmonic vibrations. The entropy of modes under about 100 cm⁻¹ is damped by Grimme's formula. Only one conformer counts, so entropies and free energies of floppy molecules are rough. All the methods share these terms, and the spin–orbit shift.", "charges_and_bond_orders": "Intrinsic charges and spin populations come from the DFT code's own form of intrinsic atomic orbitals, and bond orders are Wiberg–Mayer indices in similar orbitals.", "spin_orbit_coupling": "Its shift is that of self-consistent two-component PBE0, in a triple-zeta basis with spin–orbit core potentials on heavy atoms. A light degenerate radical has its first-order lowering instead, and a free F, Cl or Br atom has its hydride's shift plus that lowering (an atom's from the DFT code's built-in PBE atom)."}, "check_against_measurements": "This reaction counts as unchecked, as the check had too few cases like it. On 25 measured binding enthalpies of neutral ligands (mostly CO on transition metals, and amines and ethers on group 13), ωB97M-V is off by a mean of 13 kJ/mol (12%), and misses the marks that were set beforehand.", "check_of_the_search": "Of 139 random reactions that were searched again, with 2.5 times the effort and other random starts, 0 of 263 species and 2 of 32 saddles came out over 4 kJ/mol lower. The largest fall in a barrier was 41 kJ/mol (13%). The reaction enthalpies moved by a mean of 0.1 kJ/mol (0.04%). That leaves out 1 whose repeat hadn't ended.", "products_less_reactants": {"enthalpy_at_298_K_kJ_per_mol": {"ωB97M-V": 41.5, "PBE0-D3(BJ)": 43.1, "r²SCAN-D4": 38.6, "ωB97M(2)": 44.8, "CCSD(T)": 44.4}, "agreement": "The 5 values agree on its sign. They span 6 kJ/mol, or 15% of ωB97M-V's.", "its_parts_kJ_per_mol": {"ωB97M-V electronic energy": 47.5, "spin–orbit shift": 0.0, "PBE0-D3(BJ) zero-point energy": -5.4, "heating to 298 K": -0.6}, "PBE0-D3(BJ)_entropy_at_298_K_J_per_mol_K": 140, "ωB97M-V_Gibbs_energy_at_1_bar_kJ_per_mol": {"298 K": 0, "500 K": -30, "700 K": -60}, "D3(BJ)_dispersion's_part_of_PBE0's_value_kJ_per_mol": 21.2}, "the_broken_bond_in_PBE0-D3(BJ)": {"ligand": "AsH3", "distances_Å": {"La–As": 3.178}, "bond_order": 0.38, "relaxed_force_constant_N_per_m": 34, "ligand's_intrinsic_charge_e": 0.18, "ligand's_Bader_charge_e": 0.05, "electronic_energy_to_part_the_unrelaxed_fragments_kJ_per_mol": 53, "their_relaxation_afterwards_kJ_per_mol": {"the rest": -2, "the ligand": -2}}, "ceilings_on_the_rate": {"method": "A rough ceiling, as no path was searched: the equilibrium constant, times the rate at which the two products would rejoin if every collision of hard spheres 5 Å across did so, and at most kT/h. A barrier to rejoining, a change of spin or the need to line up makes the real rate lower, perhaps by powers of ten. It's the forward rate alone, in the high-pressure limit, so a small molecule at a reactor's pressure can be far slower, and a surface far faster. The rates aren't checked against measurements, and an error of 10 kJ/mol changes one 8-fold at 300 °C. The methods share their entropies, whose error can be tenfold too, and isn't in the spread.", "200 °C": {"log10_of_the_rate_per_s": {"ωB97M-V": 12.6, "PBE0-D3(BJ)": 12.4, "r²SCAN-D4": 12.9, "ωB97M(2)": 12.2, "CCSD(T)": 12.3}, "spread_across_methods_in_powers_of_ten": 0.7, "in_ωB97M-V": {"set_by": "the products' parting", "ΔH_kJ_per_mol": 39, "log10_of_the_prefactor_of_exp(−ΔH/RT)_per_s": 16.9}}, "300 °C": {"log10_of_the_rate_per_s": {"ωB97M-V": 13.1, "PBE0-D3(BJ)": 13.1, "r²SCAN-D4": 13.1, "ωB97M(2)": 13.1, "CCSD(T)": 13.1}, "spread_across_methods_in_powers_of_ten": 0.0, "at the cap that kT/h sets": ["ωB97M-V", "PBE0-D3(BJ)", "r²SCAN-D4", "CCSD(T)"]}, "400 °C": "In every method it's at the cap that kT/h sets, 10^13.1 per s, so the energies don't limit it."}, "species": [{"species": "LaCp3(AsH3)", "name": "(arsine)tris(cyclopentadienyl)lanthanum", "formula": "C15H18AsLa", "spin": "singlet", "starts_relaxed": {"by the learned potential": 48, "by DFT, until clearly higher": 4}, "in_PBE0-D3(BJ)": {"bonds_to_the_centre": [{"ligand": "Cp", "count": 3, "binds": "by 5 of its 5 possible donor atoms", "distances_Å": {"La–C": [2.811, 2.813, 2.831, 2.848, 2.852]}, "sum_of_those_bonds'_orders": 1.03, "ligand's_intrinsic_charge_e": -0.39}, {"ligand": "AsH3", "count": 1, "distances_Å": {"La–As": 3.178}, "bond_order": 0.38, "relaxed_force_constant_N_per_m": 34, "ligand's_intrinsic_charge_e": 0.18}], "angles_degrees": {"As–La–Cp": [94, 95], "Cp–La–Cp": [119]}, "centre's_charge_e": {"intrinsic": 0.99, "Bader": 1.84}, "dipole_moment_D": 2.23, "highest_filled_level_eV": -5.81, "orbital_gap_eV": 4.99, "zero_point_energy_kJ_per_mol": 720.2, "entropy_at_298_K_J_per_mol_K": 584, "strongest_harmonic_infrared_bands_[cm⁻¹,km/mol]": [[780, 557], [789, 160], [1039, 91], [2234, 111], [2251, 96]], "atoms_Å": "La 0.000 0.000 0.000; C -1.147 -0.747 -2.478; C -1.008 -1.975 -1.793; C -1.914 -1.982 -0.720; C -2.607 -0.756 -0.729; C -2.140 0.001 -1.826; H -0.601 -0.446 -3.361; H -0.362 -2.794 -2.079; H -2.055 -2.785 -0.013; H -3.390 -0.464 -0.043; H -2.489 0.982 -2.113; C 1.099 0.000 2.626; C 1.486 -1.240 2.092; C 0.326 -2.034 1.941; C -0.773 -1.281 2.383; C -0.299 -0.017 2.795; H 1.757 0.821 2.866; H 2.502 -1.552 1.891; H 0.295 -3.049 1.571; H -1.801 -1.611 2.407; H -0.898 0.782 3.208; C 0.361 2.275 -1.674; C -0.182 2.765 -0.471; C 0.802 2.643 0.534; C 1.942 2.059 -0.042; C 1.669 1.832 -1.410; H -0.137 2.245 -2.631; H -1.165 3.198 -0.349; H 0.696 2.949 1.564; H 2.871 1.843 0.465; H 2.364 1.444 -2.142; As 2.437 -1.590 -1.277; H 3.871 -1.215 -0.992; H 2.636 -3.066 -1.032; H 2.620 -1.679 -2.773"}}, {"species": "LaCp3", "name": "tris(cyclopentadienyl)lanthanum", "formula": "C15H15La", "spin": "singlet", "starts_relaxed": {"by the learned potential": 32, "by DFT, until clearly higher": 1}, "in_PBE0-D3(BJ)": {"bonds_to_the_centre": [{"ligand": "Cp", "count": 3, "binds": "by 5 of its 5 possible donor atoms", "distances_Å": {"La–C": [2.808, 2.81, 2.814, 2.815, 2.832]}, "sum_of_those_bonds'_orders": 1.06, "ligand's_intrinsic_charge_e": -0.38}], "angles_degrees": {"Cp–La–Cp": [120]}, "centre's_charge_e": {"intrinsic": 1.15, "Bader": 1.88}, "dipole_moment_D": 0.01, "highest_filled_level_eV": -5.94, "orbital_gap_eV": 4.54, "zero_point_energy_kJ_per_mol": 657.5, "entropy_at_298_K_J_per_mol_K": 501, "strongest_harmonic_infrared_bands_[cm⁻¹,km/mol]": [[230, 32], [263, 60], [783, 587], [793, 90], [1039, 93]], "atoms_Å": "La 0.000 0.000 0.000; C -1.678 0.941 -2.046; C -0.981 -0.130 -2.630; C 0.368 0.259 -2.779; C 0.499 1.575 -2.300; C -0.761 1.994 -1.834; H -2.733 0.961 -1.811; H -1.404 -1.080 -2.923; H 1.156 -0.336 -3.221; H 1.406 2.159 -2.287; H -0.994 2.967 -1.423; C 2.585 -0.332 1.067; C 2.692 0.777 0.198; C 1.975 1.843 0.767; C 1.424 1.395 1.987; C 1.813 0.057 2.177; H 3.047 -1.299 0.923; H 3.238 0.803 -0.733; H 1.873 2.835 0.350; H 0.839 1.990 2.676; H 1.560 -0.564 3.022; C -1.232 -2.513 0.309; C -2.313 -1.632 0.126; C -2.390 -0.798 1.256; C -1.367 -1.179 2.152; C -0.651 -2.237 1.567; H -0.924 -3.291 -0.376; H -2.965 -1.597 -0.734; H -3.130 -0.027 1.427; H -1.177 -0.741 3.121; H 0.187 -2.757 2.007"}}, {"species": "AsH3", "name": "arsine", "formula": "H3As", "smiles": "[AsH3]", "spin": "singlet"}], "run_times": ["search over shapes, conformers and spins, with the learned potential OrbMol-v2, 3 runs (4 to 35 atoms): 18 to 751 s each on 4 vCPUs (AMD EPYC).", "PBE0-D3(BJ) relaxations and vibrations, in the DFT code, 2 runs (31 to 35 atoms): 278 to 1,507 s each on 16 vCPUs (AMD EPYC).", "single points in four functionals, with PBE0's charges and bond orders, in the DFT code, 2 runs (31 to 35 atoms): 197 to 464 s each on 16 vCPUs (AMD EPYC).", "PBE0-D3(BJ) relaxations and vibrations, in the DFT code (4 atoms): 25 s on 4 vCPUs (AMD EPYC).", "single points in four functionals, with PBE0's charges and bond orders, in the DFT code (4 atoms): 11 s on 4 vCPUs (AMD EPYC).", "PBE0 single points without and with spin–orbit coupling, in the DFT code, 2 runs (31 to 35 atoms): 15 to 48 s each on 16 vCPUs (AMD EPYC).", "CCSD(T) in a triple-zeta basis, and MP2 in a quadruple-zeta one, in the DFT code, 2 runs (31 to 35 atoms): 145 to 208 s each on one H200.", "PBE0 single points without and with spin–orbit coupling, in the DFT code (4 atoms): 3 s on 4 vCPUs (AMD EPYC).", "CCSD(T) in a triple-zeta basis, and MP2 in a quadruple-zeta one, in the DFT code (4 atoms): 5 s on 4 vCPUs (AMD EPYC).", "PBE0-D3(BJ) single points of the two unrelaxed fragments, in the DFT code (31 atoms): 49 s on 16 vCPUs (AMD EPYC)."]}